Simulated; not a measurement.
{"title": "The residual resistivity of Ta (bcc) with Ru on sites of Ta, 3.0 for each 100 of all its sites", "composition, at.%": {"Ta": 97.0, "Ru": 3.0}, "the perfect crystal": "Ta (bcc), Im-3m (229)", "series": ["The residual resistivity of Ta (bcc) with Ru on sites of Ta", "The residual resistivity of Ta (bcc) with defects, about 3 for each 100 of all the crystal's sites", "The residual resistivity of metals with Ru on sites of the host, about 3 for each 100 of all the crystal's sites"], "method": "The Kubo–Greenwood formula, summed by our own script on the levels and velocities of plane-wave PAW DFT in VASP 6.6.1, in r²SCAN, PBEsol and LDA, all on structures that PBEsol relaxed at 400 eV on 2×2×2 k-points. Each method has one self-consistent run on each cell, on 8 other inequivalent k-points, at 400 eV, with a Gaussian smearing of 0.1 eV and the PBE PAW datasets Ru and Ta. The runs have no spin, and no moments were tried. A periodic cell conducts perfectly by itself, so each one's conductivity, as a mean over directions, was summed with an added scattering rate η of 0.1 to 0.5 eV (a Lorentzian's half width), and fitted to 1/(ρ + aη) + cη. The result is the cells' mean ρ, and the extrapolation is our own. The atoms are at rest, so it leaves out phonons, as well as grain boundaries, surfaces, spin–orbit coupling and localisation beyond the cell.", "structures found by": "Three supercells of different shapes each had 200 Ta sites. In each, 6 random Ta atoms were replaced by Ru. Each cell was shaken and relaxed on the learned potential PET-MAD, and PBEsol then relaxed its atoms and its cell. The disorder is frozen in, and wasn't annealed. We didn't calculate whether the crystal would hold so much, or would hold it in this form, so a real film may instead have other defects, clusters or a second phase.", "our tests": "We compared about 680 of our results with about 3 defects for each 100 sites, in PBEsol, with the dilute limit by another method and program, which they needn't match exactly. In hosts with ample carriers, about 530 defects with no spin gave a median of 0.99 times that limit, with four fifths between 0.78 and 1.22 times, and all between 0.3 and 2.5. Another 70 weak scatterers, whose limit is under 5 µΩ·cm, gave 0.8 to 2.3 times, and 34 that were run with spin 0.2 to 1.9. In semimetals and other hosts with few carriers, 46 gave 0.1 to 3.3 times. That leaves out the cases that we call unresolved and ten whose guests lay in another place, and no larger amount was compared. The functionals share these errors, so their spread is no bound on them.", "lab check": "This method narrowly passed its lab check on crystals. r²SCAN (or PBEsol, for three with moments) was off by a factor of 1.32 on average, where our limit for passing is 1.35, against the measured residual resistivities of 21 crystals with 2 to 26% of vacancies or solutes. It gave 0.6 to 1.3 times the measured value, but 3.5 times for one nitride whose perfect crystal is unstable. It put in the right order all ten pairs that differ only in amount, and whose measured values differ by over 20%. None had interstitials or exchanged atoms, and none was of NiAl, TiN, Ru, Mo, Rh or Ir.", "results": {"r²SCAN": {"the residual resistivity, in µΩ·cm": 5.2, "the same from each cell alone, µΩ·cm": [4.8, 5.8, 5.2], "the same from η of 0.2 to 0.6 eV, µΩ·cm": 5.6, "the same for the perfect crystal, which should give zero, µΩ·cm": 0.0, "states at the Fermi level, per eV and atom": 1.1, "the perfect crystal's states there": 1.2}, "PBEsol": {"the residual resistivity, in µΩ·cm": 5.5, "the same from each cell alone, µΩ·cm": [5.3, 6.2, 5.0], "the same from η of 0.2 to 0.6 eV, µΩ·cm": 5.9, "the same for the perfect crystal, which should give zero, µΩ·cm": 0.0, "states at the Fermi level, per eV and atom": 1.1, "the perfect crystal's states there": 1.3}, "LDA": {"the residual resistivity, in µΩ·cm": 5.6, "the same from each cell alone, µΩ·cm": [5.6, 6.3, 4.9], "the same from η of 0.2 to 0.6 eV, µΩ·cm": 6.0, "the same for the perfect crystal, which should give zero, µΩ·cm": 0.0, "states at the Fermi level, per eV and atom": 1.1, "the perfect crystal's states there": 1.3}}, "the methods' range, as % of their mean": 7, "the resistivity over the number of defects for each 100 of all the sites, µΩ·cm": {"r²SCAN": 1.7, "PBEsol": 1.8, "LDA": 1.9}, "each element's rough share of the states at the Fermi level within the atoms' spheres, in r²SCAN, %": {"Ta": 98, "Ru": 2}, "the relaxed cells, in PBEsol": {"density, g/cm³": 17.1, "the perfect crystal's density, g/cm³": 17.1, "swelling over the perfect crystal with as many sites, % by volume (unsure by 0.5 points or more)": -0.8, "the largest principal strain of any cell against the perfect crystal, at equal volumes, % (unsure by up to 2 points)": 0.3, "rms move of the atoms from their sites, Å": 0.03, "shortest and typical distance from an atom of the first element to the nearest of the second, Å": {"Ru–Ru": [2.91, 4.7], "Ru–Ta": [2.73, 2.75], "Ta–Ta": [2.77, 2.81]}}, "the first cell": {"vectors, Å": [[-3.259, -6.522, -13.048], [3.246, -13.06, 6.535], [-14.691, -1.649, 4.909]], "atoms, Å": [["Ru", -8.18, -11.42, -4.89], ["Ru", -9.8, -16.33, 0.01], ["Ru", -4.92, -11.43, 1.64], ["Ru", -13.05, -6.54, 3.28], ["Ru", -9.83, -3.32, 3.3], ["Ru", -8.14, -1.62, 1.62], ["Ta", -9.76, -19.63, -3.27], ["Ta", -8.17, -17.94, -4.86], ["Ta", -6.55, -16.32, -6.52], ["Ta", -6.58, -19.62, -3.27], ["Ta", -4.93, -17.96, -4.88], ["Ta", -3.29, -16.32, -6.52], ["Ta", -1.64, -14.69, -8.15], ["Ta", -1.64, -17.95, -4.89], ["Ta", -14.68, -14.7, -4.87], ["Ta", -13.06, -13.06, -6.52], ["Ta", -14.68, -17.97, -1.61], ["Ta", -13.04, -16.34, -3.23], ["Ta", -11.41, -14.69, -4.88], ["Ta", -9.78, -13.02, -6.5], ["Ta", -8.19, -11.41, -8.18], ["Ta", -6.53, -9.79, -9.78], ["Ta", -4.88, -8.16, -11.42], ["Ta", -13.04, -19.6, 0.01], ["Ta", -11.38, -17.95, -1.59], ["Ta", -9.79, -16.32, -3.27], ["Ta", -8.17, -14.7, -4.88], ["Ta", -6.58, -13.02, -6.49], ["Ta", -4.91, -11.42, -8.14], ["Ta", -3.26, -9.79, -9.79], ["Ta", -8.2, -17.95, -1.61], ["Ta", -6.55, -16.32, -3.24], ["Ta", -4.93, -14.68, -4.88], ["Ta", -3.29, -13.06, -6.52], ["Ta", -1.64, -11.42, -8.13], ["Ta", -4.94, -17.97, -1.63], ["Ta", -3.29, -16.32, -3.24], ["Ta", -1.65, -14.69, -4.88], ["Ta", 0.0, -16.32, -3.26], ["Ta", -16.31, -9.81, -6.52], ["Ta", -14.65, -8.21, -8.17], ["Ta", -14.7, -11.45, -4.87], ["Ta", -13.06, -9.83, -6.48], ["Ta", -11.46, -8.22, -8.17], ["Ta", -14.68, -14.71, -1.6], ["Ta", -13.04, -13.08, -3.23], ["Ta", -11.45, -11.44, -4.88], ["Ta", -9.79, -9.82, -6.51], ["Ta", -8.19, -8.17, -8.16], ["Ta", -6.53, -6.53, -9.78], ["Ta", -13.08, -16.34, 0.02], ["Ta", -11.39, -14.72, -1.59], ["Ta", -9.77, -13.03, -3.27], ["Ta", -6.58, -9.82, -6.5], ["Ta", -4.91, -8.17, -8.14], ["Ta", -3.25, -6.52, -9.79], ["Ta", -11.4, -17.94, 1.62], ["Ta", -8.19, -14.71, -1.6], ["Ta", -6.58, -13.03, -3.27], ["Ta", -4.89, -11.42, -4.89], ["Ta", -3.27, -9.79, -6.51], ["Ta", -16.32, -9.8, -3.24], ["Ta", -8.2, -17.93, 1.61], ["Ta", -6.53, -16.33, 0.0], ["Ta", -4.93, -14.67, -1.62], ["Ta", -3.29, -13.06, -3.25], ["Ta", -1.63, -11.42, -4.88], ["Ta", -3.28, -16.32, 0.01], ["Ta", -1.65, -14.68, -1.62], ["Ta", 0.0, -13.06, -3.25], ["Ta", -0.01, -16.32, 0.01], ["Ta", -14.68, -8.17, -4.89], ["Ta", -13.04, -6.58, -6.53], ["Ta", -14.68, -11.44, -1.6], ["Ta", -13.05, -9.8, -3.23], ["Ta", -11.42, -8.18, -4.88], ["Ta", -9.82, -6.55, -6.54], ["Ta", -13.05, -13.08, 0.03], ["Ta", -11.41, -11.44, -1.61], ["Ta", -9.77, -9.82, -3.28], ["Ta", -8.18, -8.14, -4.89], ["Ta", -6.54, -6.54, -6.52], ["Ta", -4.89, -4.9, -8.15], ["Ta", -13.05, -16.34, 3.28], ["Ta", -11.39, -14.74, 1.62], ["Ta", -9.79, -13.05, 0.02], ["Ta", -8.16, -11.43, -1.58], ["Ta", -6.57, -9.82, -3.28], ["Ta", -4.92, -8.17, -4.89], ["Ta", -3.26, -6.53, -6.52], ["Ta", -9.78, -16.34, 3.31], ["Ta", -8.19, -14.72, 1.61], ["Ta", -6.53, -13.04, 0.03], ["Ta", -4.93, -11.43, -1.65], ["Ta", -3.28, -9.79, -3.25], ["Ta", -1.62, -8.15, -4.87], ["Ta", -6.56, -16.32, 3.26], ["Ta", -4.92, -14.72, 1.63], ["Ta", -3.32, -13.03, 0.03], ["Ta", -1.65, -11.42, -1.61], ["Ta", -14.69, -11.44, 1.66], ["Ta", -1.66, -14.68, 1.64], ["Ta", -0.01, -13.06, 0.01], ["Ta", 1.63, -14.7, 1.66], ["Ta", -16.3, -6.53, -3.26], ["Ta", -14.68, -8.16, -1.61], ["Ta", -13.04, -6.53, -3.26], ["Ta", -13.05, -9.79, 0.03], ["Ta", -11.41, -8.16, -1.61], ["Ta", -9.81, -6.53, -3.25], ["Ta", -8.18, -4.9, -4.9], ["Ta", -13.05, -13.1, 3.28], ["Ta", -11.43, -11.44, 1.65], ["Ta", -9.8, -9.78, 0.03], ["Ta", -8.17, -8.17, -1.61], ["Ta", -6.55, -6.54, -3.25], ["Ta", -4.91, -4.9, -4.88], ["Ta", -11.42, -14.71, 4.92], ["Ta", -9.79, -13.08, 3.28], ["Ta", -8.19, -11.44, 1.66], ["Ta", -6.52, -9.82, 0.04], ["Ta", -4.92, -8.18, -1.62], ["Ta", -3.27, -6.53, -3.25], ["Ta", -1.61, -4.89, -4.88], ["Ta", -9.77, -16.34, 6.59], ["Ta", -8.14, -14.7, 4.93], ["Ta", -6.52, -13.05, 3.25], ["Ta", -3.31, -9.82, 0.04], ["Ta", -1.64, -8.16, -1.61], ["Ta", -4.92, -14.68, 4.87], ["Ta", -3.32, -13.03, 3.24], ["Ta", -1.63, -11.42, 1.64], ["Ta", -0.01, -9.79, 0.01], ["Ta", -1.67, -14.68, 4.9], ["Ta", -0.02, -13.06, 3.27], ["Ta", -13.05, -13.08, 6.55], ["Ta", -14.67, -4.91, -1.61], ["Ta", -14.66, -8.14, 1.69], ["Ta", -13.04, -6.53, 0.0], ["Ta", -11.41, -4.89, -1.6], ["Ta", -13.06, -9.83, 3.29], ["Ta", -11.45, -8.14, 1.68], ["Ta", -9.8, -6.52, 0.04], ["Ta", -8.17, -4.88, -1.6], ["Ta", -6.54, -3.26, -3.26], ["Ta", -11.42, -11.45, 4.92], ["Ta", -9.8, -9.81, 3.29], ["Ta", -8.17, -8.18, 1.65], ["Ta", -6.56, -6.52, 0.02], ["Ta", -4.93, -4.89, -1.61], ["Ta", -3.27, -3.27, -3.26], ["Ta", -11.43, -14.72, 8.19], ["Ta", -9.78, -13.09, 6.56], ["Ta", -8.15, -11.45, 4.91], ["Ta", -6.51, -9.83, 3.25], ["Ta", -4.92, -8.13, 1.64], ["Ta", -3.28, -6.53, 0.0], ["Ta", -1.66, -4.9, -1.62], ["Ta", -8.13, -14.76, 8.23], ["Ta", -6.51, -13.1, 6.57], ["Ta", -4.91, -11.44, 4.93], ["Ta", -3.31, -9.82, 3.24], ["Ta", -1.65, -8.16, 1.63], ["Ta", 0.03, -6.5, -0.02], ["Ta", -3.32, -13.09, 6.56], ["Ta", -1.68, -11.44, 4.91], ["Ta", -0.02, -9.79, 3.27], ["Ta", -0.02, -13.06, 6.53], ["Ta", 1.62, -11.43, 4.9], ["Ta", -14.65, -4.94, 1.68], ["Ta", -11.42, -4.91, 1.71], ["Ta", -9.76, -3.24, 0.05], ["Ta", -13.06, -9.81, 6.54], ["Ta", -11.46, -8.15, 4.89], ["Ta", -9.78, -6.57, 3.29], ["Ta", -8.22, -4.87, 1.69], ["Ta", -6.57, -3.23, 0.03], ["Ta", -11.42, -11.44, 8.18], ["Ta", -9.79, -9.8, 6.54], ["Ta", -8.16, -8.17, 4.91], ["Ta", -6.55, -6.52, 3.28], ["Ta", -4.93, -4.87, 1.63], ["Ta", -3.27, -3.26, 0.0], ["Ta", -1.63, -1.64, -1.63], ["Ta", -9.77, -13.07, 9.82], ["Ta", -8.15, -11.45, 8.18], ["Ta", -6.54, -9.8, 6.52], ["Ta", -4.91, -8.16, 4.9], ["Ta", -3.29, -6.53, 3.27], ["Ta", -1.63, -4.9, 1.63], ["Ta", 0.04, -3.3, -0.02], ["Ta", -1.67, -8.16, 4.9], ["Ta", -0.02, -6.54, 3.27], ["Ta", -13.07, -3.27, 3.28], ["Ta", -13.05, -6.54, 6.56], ["Ta", -11.43, -4.92, 4.87], ["Ta", -8.2, -4.89, 4.89], ["Ta", -6.58, -3.23, 3.23], ["Ta", -4.88, -1.64, 1.63], ["Ta", -14.67, -1.65, 4.91]]}, "run_times": ["relaxations with the learned potential PET-MAD, and not DFT, 4 runs (200 atoms): 28 to 104 s each on 4 vCPUs (AMD EPYC).", "PBEsol relaxation, in VASP, 8 runs (200 atoms): 259 to 2,492 s each on 32 vCPUs (AMD EPYC).", "r²SCAN single point with optical matrix elements, in VASP, 6 runs (200 atoms): 3,623 to 6,565 s each on 32 vCPUs (AMD EPYC, Intel Xeon).", "PBEsol single point with optical matrix elements, in VASP, 6 runs (200 atoms): 925 to 4,417 s each on 32 vCPUs (AMD EPYC, Intel Xeon).", "LDA single point with optical matrix elements, in VASP, 6 runs (200 atoms): 1,363 to 4,168 s each on 32 vCPUs (AMD EPYC, Intel Xeon)."]}